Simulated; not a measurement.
{"formula": "CrGa3", "space_group": "P4_2/mnm", "property": "band gap", "method": {"name": "HSE06, without phonons or spin–orbit coupling, but for the values that name the coupling", "program": "dft", "known_error": "In our tests on eight compounds of Cr, Fe, Co or Ni without moments, HSE06's gap was always wider than the measured one, by 0.5 to 2.3 eV, about as much as it lay above plain r²SCAN's."}, "notes": ["HSE06's band edges were sought on its k-mesh, at points where the ground state's bands lie at or near their edges, and where its own levels pointed to a narrower gap. So a place that symmetry doesn't fix is usually taken from those bands, and is only rough.", "Coordinates of k are in the reciprocal axes of the conventional cell.", "The remaining notes are on the crystal's structure and ground state.", "r²SCAN puts the magnetic metals Cr, Fe and Co too low in energy beside many of their compounds, so one that has been made can seem unstable, most of all where that element is among its competing phases."], "caution": "The crystal's structure or ground state is in some doubt; see the notes after the results.", "values": {"band_gap_eV": 0.55, "gap_type": "indirect", "valence_top_at": "near k = (0.3, 0.3, 0.5)", "conduction_bottom_at": "near k = (0.1, 0.1, 0.5)", "least_direct_gap_eV": 0.85, "least_direct_gap_at": "near k = (0.22, 0.22, 0.5)", "band_gap_with_spin_orbit_eV": 0.55}, "structure": {"cell": {"a": 6.148, "c": 7.066}, "sites": [["Cr", "4f", 0.1289, 0.1289, 0], ["Ga", "4c", 0, 0.5, 0], ["Ga", "8j", 0.3286, 0.3286, 0.2518]], "relaxed_in": "r²SCAN", "starting_structure": "a calculated one from the Open Quantum Materials Database"}, "ground_state": {"method": "r²SCAN", "program": "dft", "energy_above_hull_meV_per_atom": 83, "band_gap_eV": 0.23, "magnetic_order": "none"}, "notes_on_the_results": {"notes": ["At their nearest, the two edges' k-points lie 0.29 Å⁻¹ apart.", "Spin–orbit coupling doesn't change the gap in r²SCAN on this structure, and so is taken not to change HSE06's.", "The remaining notes are on the crystal's structure and ground state.", "Another structure of this formula, one built by analogy with a form of CrAl₃, in space group I4/mmm, lies 20 meV per atom below the crystal."]}, "run_times": {"this_property": ["HSE06 single point with band energies, 3 runs (16 atoms, 54 k-points): from 24 s (bands at 6 k-points) to 38 s (bands at 7 k-points) on 16 vCPUs (AMD EPYC), summing to 97 s.", "r²SCAN+SOC single point with band energies (16 atoms, 54 k-points, with a search for the band edges over many further k-points): 17 s on 16 vCPUs (AMD EPYC).", "Together these used 30 vCPU-minutes.", "Of these, the runs added for a study of the band edges with spin–orbit coupling (methods run: r²SCAN+SOC) used 4.5 vCPU-minutes.", "A calculation may also rest on runs that weren't added for it."]}}